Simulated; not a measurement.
{"formula": "TbCo3B2", "space_group": "P6/mmm", "property": "orbital make-up of the electronic states", "method": {"name": "r²SCAN, with Löwdin's projections of the states", "program": "our DFT code", "known_error": "In our tests on 61 crystals, our DFT code and VASP agreed within 0.05 eV on a centre and 1 point on a share nine times in ten, but another choice of orbitals often changes a share by 10 to 60% of itself, and typically moves a centre by 0.1 eV, or by 0.3 for an early metal's d and 0.7 for a metal's p."}, "notes": ["Our DFT code projects the states on free atoms' orbitals, made orthogonal by Löwdin's method, and our own script averages over energy, so counts and shares are approximate.", "A shell's centre is the mean energy of the middle 80% of its filled states, over all its element's atoms, and its marks are the means around their 10% and 90% points. Its count includes its share of the bonds, so a formally empty shell has one too.", "Energies are from the Fermi level, and states are counted down to −12 eV, or −17 for Tb 5d and B 2p. A shell may have gaps between its marks, so its centre is a mean and needn't be a level. Weight in a distant band can pull a mark far out, and the centre too.", "Densities of states are of both spins, and are converged to about 5%, except beside narrow peaks and in dips. Those at the Fermi level are averaged over about 0.1 eV, so beside a steep edge they take in its tail.", "The rest of the states lies in shells that aren't named, such as most elements' outer s, or in no orbital, as between the atoms. Most metals' empty p shells aren't projected on, so their neighbours' counts and shares take in part of that weight.", "The d shell of Tb is wide enough to take in part of the neighbours' states, so its weight in the filled states and at the Fermi level can be too high.", "The remaining notes are on the crystal's structure and ground state.", "Tb is calculated as trivalent, with its 4f electrons held in the core, so their moment and levels are left out. Its PAW file is pslibrary's, regenerated with an added f projector that was set by agreement with VASP.", "r²SCAN puts the magnetic metals Cr, Fe and Co too low in energy beside many of their compounds, so one that has been made can seem unstable, most of all where that element is among its competing phases.", "r²SCAN can give a metal moments that are too large, or that the real one lacks, and can choose the wrong order."], "values": {"filled_shells": {"Tb 5d": {"electrons_per_atom": 2.3, "centre_eV": -2.89, "lower_mark_eV": -7.4, "upper_mark_eV": -0.7}, "Co 3d": {"electrons_per_atom": 7.8, "centre_eV": -2.13, "lower_mark_eV": -4.4, "upper_mark_eV": -0.7}, "B 2p": {"electrons_per_atom": 2.6, "centre_eV": -3.89, "lower_mark_eV": -6.5, "upper_mark_eV": -1.4}}, "states_at_the_fermi_level_per_eV_per_atom": 0.32, "mean_states_per_eV_per_atom_in_ranges_from_the_fermi_level": {"−1.5 to 0 eV": 1.18, "−0.3 to 0 eV": 0.41, "0 to 0.3 eV": 0.21, "0 to 1.5 eV": 0.49}, "shares_at_the_fermi_level_percent": {"Co 3d": 62, "B 2p": 19, "Tb 5d": 10, "the rest": 9}, "states_at_the_fermi_level_per_eV_per_atom_of_its_element": {"Tb 5d": 0.2, "Co 3d": 0.4, "B 2p": 0.19}}, "structure": {"cell": {"a": 5.037, "c": 2.938}, "sites": [["Tb", "1a", 0, 0, 0], ["Co", "3g", 0.5, 0, 0.5], ["B", "2c", "1/3", "2/3", 0]], "relaxed_in": "r²SCAN", "starting_structure": "a measured one from the Crystallography Open Database"}, "ground_state": {"method": "r²SCAN", "program": "our DFT code", "energy_above_hull_meV_per_atom": 27, "magnetic_order_without_4f_moments": "antiferromagnetic"}, "notes_on_the_results": {"notes": ["Within 1.5 eV of the Fermi level the density of states, per eV and atom and averaged over about 0.1 eV, is highest (1.97) at −1.40 eV. It stays above half of that from −1.88 to −0.68 eV, which reaches beyond those 1.5 eV. Within 1.5 eV of the Fermi level it is lowest (0.15) at +0.25 eV."]}, "run_times": {"this_property": ["Our DFT code, r²SCAN single point with density of states (12 atoms, 336 k-points, 2,288-point k-mesh for the density of states, spin-polarised): 63 s on 16 vCPUs (AMD EPYC)."]}}